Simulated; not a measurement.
{"formula": "TlFe2Cl8", "space_group": "C2/m", "property": "magnetic ground state among collinear orders", "method": {"name": "r²SCAN+U+rVV10 (U = 2.5 eV on Fe)", "program": "dft", "known_error": "On oxides and halides with a U in our tests, it told rightly whether a magnet has a net moment or is an antiferromagnet in 158 of 184, missed measured ordered moments by 0.3 μB on average, and gave an order to 10 of 11 that really have none. Its competing phases and elements may have used any of our builds. Put on one zero, their energies agreed within 0.13 meV per atom in nine of ten, but about one magnetic run in fifty ended in another state."}, "notes": ["The moments are spins alone, and a site's is that within a sphere whose radius is about 0.4 of its atom's shortest bond.", "A label such as Cl1 counts that element's sites, in the structure's order.", "The values with spin–orbit coupling rest on a further run, with no atom moved and the spins started along c. All the others leave it out.", "In our tests on five chlorides and bromides, the gap in r²SCAN with a U was up to 1.5 eV too narrow."], "caution": "Some of these results are doubtful; see the notes after them.", "structure": {"cell": {"a": 12.76, "b": 7.397, "c": 6.576, "beta": 101.14}, "sites": [["Tl", "2a", 0, 0, 0], ["Fe", "4i", 0.1985, 0, 0.6612], ["Cl", "4i", 0.1781, 0, 0.3167], ["Cl", "4i", 0.369, 0, 0.7732], ["Cl", "8j", 0.1108, 0.2295, 0.7713]], "relaxed_in": "r²SCAN+U+rVV10 (U = 2.5 eV on Fe)", "starting_structure": "a calculated one from the Alexandria database"}, "values": {"magnetic_order": "antiferromagnetic", "kind_of_order_is_decided_in_this_method": true, "net_moment_μB_per_formula_unit": 0.0, "site_moments_μB": {"Tl": [0.21, -0.21], "Fe": [3.82, -3.82], "Cl1": [0.06, -0.06], "Cl2": [0.16, -0.16], "Cl3": [0.07, -0.07]}, "with_spin_orbit": {"sizes_of_spin_moments_μB": {"Tl": 0.21, "Fe": 3.82, "Cl": {"from": 0.06, "to": 0.16}}}, "without_it_on_the_same_k_points": {"sizes_of_spin_moments_μB": {"Tl": 0.21, "Fe": 3.82, "Cl": {"from": 0.06, "to": 0.16}}}, "list_of_orders": [{"order": "the ground state's order (spins opposed in all of the Fe–Fe pairs at 4.61 Å, none at 5.15 Å and all at 5.70 Å)", "energy_meV_per_magnetic_atom": -7.6}, {"order": "spins opposed in half of the Fe–Fe pairs at 4.61 Å, none at 5.15 Å and half at 5.70 Å", "energy_meV_per_magnetic_atom": -4.3}, {"order": "parallel spins", "energy_meV_per_magnetic_atom": 0}, {"order": "spins opposed in none of the Fe–Fe pairs at 4.61 Å, all at 5.15 Å and all at 5.70 Å", "energy_meV_per_magnetic_atom": 63}]}, "ground_state": {"method": "r²SCAN+U+rVV10", "program": "dft", "energy_above_hull_meV_per_atom": 87}, "notes_on_the_results": {"notes": ["By their coarse meshes of k-points, the list's energies can be several meV off.", "Spins are opposed in all of the Fe–Fe pairs at 4.58 Å and in none at 5.10 Å. The spins form alternating (010) layers, 3.7 Å apart.", "This is the lowest state found from 18 collinear starts. The list's distances and energies, per Fe, are from rougher runs with fewer k-points, on the structure relaxed from parallel spins. With the two compared states relaxed and with the full k-points, this state lies 8.5 meV per Fe below parallel spins. The list leaves out further states, from +69 up."]}}